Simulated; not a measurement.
{"formula": "TiMnIrSn", "space_group": "F-43m", "property": "phonon spectrum", "method": {"name": "harmonic phonons by finite displacements in r²SCAN", "program": "The DFT code for the forces and phonopy 4.13 for the interpolation, with our own scripts for the force constants and sums", "known_error": "In our tests on crystals that r²SCAN makes magnetic metals, the highest optical frequency at Γ, without any longitudinal shift, was typically 4% from the measured one and at worst 19% (12 crystals), but it gave a stable ferromagnet (hcp Co) a large imaginary mode in two programs."}, "notes": ["The force constants are from frozen waves at 4 distinct wavevectors, on a superlattice that is at least 8 Å across.", "Its magnetic state has less symmetry than its space group, as has any distortion that comes with it, which can split modes, and where it makes two kinds of one named point, the softer is listed.", "The electrons are smeared by 0.15 eV, which weakens any anomaly that comes from the Fermi surface.", "On a superlattice under 10 Å across the displacements may be off by 5% or more, since it has few of the long waves on which they rest.", "The sums over the modes are given whether or not the crystal survives to each temperature, and leave out anharmonicity, thermal expansion, the electrons' part and the spins' part.", "The k-points can move a metal's low modes far: in our tests a denser mesh raised one by half in one metal, and made a large imaginary one real in another.", "An instability that the Fermi surface causes between the calculated wavevectors could be missed, as could a weak one to a uniform strain.", "The Debye temperature is that of a Debye spectrum with the same mean frequency, and can lie far from the usual one, which rests on the sound waves.", "The dispersion's lines are in the reciprocal axes of the conventional cell, and run from Γ up to the wave that doubles the primitive cell. A point with * is interpolated, which is least sure for the lowest branches, and can make a real mode imaginary. On a superlattice under 10 Å across, a low mode with * can be off by half or more, as one was in our test of HfVGe. The moments make some equivalent directions unlike. Each line is only one of those, and its indices don't say which.", "The values leave out spin–orbit coupling.", "The remaining notes are on the crystal's structure and ground state.", "r²SCAN can give a metal moments that are too large, or that the real one lacks, and can choose the wrong order."], "caution": "The crystal's structure or ground state is in some doubt; see the notes after the results.", "structure": {"cell": {"a": 6.339}, "sites": [["Ti", "4a", 0, 0, 0], ["Mn", "4c", 0.25, 0.25, 0.25], ["Ir", "4d", 0.75, 0.75, 0.75], ["Sn", "4b", 0.5, 0.5, 0.5]], "relaxed_in": "r²SCAN", "starting_structure": "a calculated one from the Open Quantum Materials Database"}, "values": {"has_imaginary_modes": false, "highest_frequency_cm-1": 252, "optical_frequencies_at_gamma_cm-1": [128, 139, 139, 194, 194, 199, 220, 220, 223], "frequencies_at_zone_boundary_cm-1": {"X": [45, 45, 104, 133, 133, 147, 175, 175, 182, 247, 247, 248], "L": [57, 63, 83, 106, 114, 144, 184, 189, 196, 213, 225, 243]}, "dispersion_cm-1": {"(ζ, 0, 0)": {"ζ = 0": [0, 0, 0, 128, 139, 139, 194, 194, 199, 220, 220, 223], "ζ = 1/4*": [28, 28, 51, 122, 134, 140, 190, 193, 203, 220, 220, 225], "ζ = 1/2*": [45, 51, 88, 115, 126, 147, 182, 188, 199, 221, 228, 232], "ζ = 3/4*": [49, 58, 103, 119, 131, 152, 179, 183, 188, 219, 237, 238], "ζ = 1": [51, 55, 106, 125, 138, 151, 173, 181, 192, 215, 240, 241]}, "(ζ, ζ, 0)": {"ζ = 0": [0, 0, 0, 128, 139, 139, 194, 194, 199, 220, 220, 223], "ζ = 1/4*": [34, 38, 66, 118, 137, 137, 189, 193, 200, 222, 222, 228], "ζ = 1/2*": [54, 66, 85, 110, 133, 157, 179, 180, 197, 225, 231, 240], "ζ = 3/4*": [53, 65, 104, 116, 132, 152, 165, 175, 206, 229, 242, 250], "ζ = 1": [45, 45, 104, 133, 133, 147, 175, 175, 182, 247, 247, 248]}, "(ζ, ζ, ζ)": {"ζ = 0": [0, 0, 0, 128, 139, 139, 194, 194, 199, 220, 220, 223], "ζ = 1/8*": [18, 24, 47, 125, 134, 135, 194, 195, 201, 218, 220, 224], "ζ = 1/4*": [36, 44, 72, 121, 126, 134, 191, 194, 199, 216, 221, 231], "ζ = 3/8*": [51, 58, 79, 112, 118, 144, 185, 191, 196, 214, 223, 239], "ζ = 1/2": [57, 63, 83, 106, 114, 144, 184, 189, 196, 213, 225, 243]}}, "density_of_states": {"bin_width_cm-1": 20, "percent_of_modes": [0, 2, 12, 4, 6, 10, 9, 7, 8, 13, 9, 16, 4]}, "mean_frequency_cm-1": 153, "mean_frequency_by_element_cm-1": {"Ti": 204, "Mn": 163, "Ir": 94, "Sn": 149}, "debye_temperature_of_the_mean_frequency_K": 293, "widest_gap_cm-1": 0, "zero_point_energy_meV_per_atom": 28.4, "vibrational_free_energy_meV_per_atom": {"50 K": 28, "100 K": 23, "200 K": 2, "298 K": -31, "600 K": -173, "1000 K": -422}, "vibrational_entropy_J_per_K_mol_atoms": {"50 K": 4.6, "100 K": 13.2, "200 K": 27.0, "298 K": 36.2, "600 K": 53.2, "1000 K": 65.8}, "isochoric_heat_capacity_J_per_K_mol_atoms": {"50 K": 8.1, "100 K": 16.7, "200 K": 22.3, "298 K": 23.7, "600 K": 24.6, "1000 K": 24.8}, "isochoric_specific_heat_at_298_K_J_per_g_K": 0.229, "mean_on_site_force_constant_N_per_m": {"Ti": 121, "Mn": 96, "Ir": 121, "Sn": 183}, "rms_displacement_along_one_axis_at_298_K_Å": {"Ti": 0.077, "Mn": 0.1, "Ir": 0.091, "Sn": 0.087}, "rms_displacement_along_one_axis_at_0_K_Å": {"Ti": 0.043, "Mn": 0.047, "Ir": 0.034, "Sn": 0.036}}, "ground_state": {"method": "r²SCAN", "program": "dft", "energy_above_hull_meV_per_atom": 126, "magnetic_order": "antiferromagnetic"}, "notes_on_the_results": {"notes": ["The zone's boundary is listed only where a wave doubles the cell. The softest mode there has 51% of its kinetic energy on Ir, 33% on Sn and 16% on Mn, and moves the atoms mostly across the wavevector.", "The spectrum has no gap wider than 6 cm⁻¹.", "The forces are those of its calculated antiferromagnetic order at 0 K.", "The remaining notes are on the crystal's structure and ground state.", "In its magnetic order, a distortion strains the crystal by up to 2.8%, which is averaged out in the structure that is given."]}, "run_times": {"this_property": ["r²SCAN single point, 24 runs (spin-polarised): from 44 s (8 atoms, 1,200 k-points) to 7.2 min (16 atoms, 600 k-points) on 16 vCPUs, summing to 72 min.", "phonopy, phonon spectrum and thermal properties from given force constants (4 atoms): 2 s on 4 vCPUs (AMD EPYC).", "phonopy, phonon density of states from given force constants (4 atoms): 1 s on 4 vCPUs (AMD EPYC).", "phonopy, phonon dispersion from given force constants (4 atoms): 2 s on 4 vCPUs (AMD EPYC).", "Together these used 19 vCPU-hours."]}}